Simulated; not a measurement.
{"formula": "C4H9Br2NO2Pb2", "space_group": "P-1", "property": "electric field gradients and quadrupole couplings", "method": {"name": "r²SCAN+rVV10", "program": "dft", "known_error": "In our tests on 74 crystals, 83 quadrupole couplings of various elements lay typically 10% from the measured ones, and within 25% four times in five, though small ones can be far off."}, "notes": ["The gradients are for atoms at rest. Vzz is the tensor's principal value of largest size. A coupling is the size of eQVzz/h, for the isotope's tabulated quadrupole moment Q (Stone, IAEA, INDC(NDS)-0833, 2021). A site's number counts its element's sites in the structure's order.", "Spin–orbit coupling is left out, which can move the gradients at and beside Pb. In our tests it moved some heavy elements' by next to nothing, and Bi's in Bi₂Se₃ by over half.", "We haven't compared a gradient at Pb1, Pb2, Pb3 and Pb4 with measurement, so the known error doesn't cover it.", "Our tests had no ²H, and no ¹⁴N in a molecule. Where water or a CH₃, NH₃ or NH₄ group turns, a measured coupling is an average, and can be far smaller.", "The remaining notes are on the crystal's structure and ground state.", "The gap in r²SCAN+rVV10 is typically 20 to 30% too narrow, by our tests.", "With spin–orbit coupling a gap in r²SCAN+rVV10 is usually too narrow, so it needn't be nearer the real one than the gap without."], "caution": "Some of these results are doubtful; see the notes after them.", "structure": {"cell": {"a": 9.224, "b": 9.307, "c": 12.993, "alpha": 87.01, "beta": 69.67, "gamma": 81.32}, "sites": [["N", "2i", 0.2133, 0.1693, 0.3948], ["N", "2i", 0.2674, 0.7185, 0.0444], ["H", "2i", 0.0074, 0.6108, 0.0222], ["H", "2i", 0.0365, 0.1092, 0.3496], ["H", "2i", 0.0498, 0.6627, 0.7186], ["H", "2i", 0.0579, 0.444, 0.8393], ["H", "2i", 0.1095, 0.4169, 0.2863], ["H", "2i", 0.0954, 0.7423, 0.8991], ["H", "2i", 0.1706, 0.6133, 0.1905], ["H", "2i", 0.1948, 0.1617, 0.2374], ["H", "2i", 0.2161, 0.0659, 0.4242], ["H", "2i", 0.2302, 0.4974, 0.074], ["H", "2i", 0.2534, 0.7923, 0.7878], ["H", "2i", 0.3407, 0.5939, 0.8979], ["H", "2i", 0.3444, 0.3988, 0.2567], ["H", "2i", 0.3632, 0.7167, 0.0668], ["H", "2i", 0.4317, 0.1407, 0.266], ["H", "2i", 0.4287, 0.7523, 0.8919], ["H", "2i", 0.4368, 0.1566, 0.4004], ["H", "2i", 0.5043, 0.3773, 0.303], ["Pb", "2i", 0.0939, 0.3299, 0.5565], ["Pb", "2i", 0.1001, 0.9551, 0.1089], ["Pb", "2i", 0.3153, 0.1249, 0.8059], ["Pb", "2i", 0.3203, 0.6517, 0.4885], ["C", "2i", 0.0091, 0.633, 0.1038], ["C", "2i", 0.0302, 0.3385, 0.3274], ["C", "2i", 0.12, 0.1869, 0.3226], ["C", "2i", 0.1746, 0.6065, 0.1058], ["C", "2i", 0.2015, 0.7939, 0.8778], ["C", "2i", 0.3184, 0.7078, 0.9242], ["C", "2i", 0.3747, 0.1988, 0.3446], ["C", "2i", 0.3821, 0.3604, 0.3262], ["O", "2i", 0.0543, 0.616, 0.5628], ["O", "2i", 0.0589, 0.2224, 0.8649], ["O", "2i", 0.1607, 0.9399, 0.9164], ["O", "2i", 0.2885, 0.4386, 0.4221], ["Br", "2i", 0.2369, 0.992, 0.6213], ["Br", "2i", 0.2615, 0.8121, 0.3085], ["Br", "2i", 0.3398, 0.2155, 0.009], ["Br", "2i", 0.3368, 0.4176, 0.6786]], "relaxed_in": "r²SCAN+rVV10", "starting_structure": "a measured one from the Crystallography Open Database"}, "values": {"sites": {"N1": {"Vzz_1e21_V_per_m2": -7.24, "asymmetry": 0.33, "isotope": "14N", "quadrupole_coupling_size_MHz": 3.58, "highest_NQR_line_MHz": 2.98}, "N2": {"Vzz_1e21_V_per_m2": -7.56, "asymmetry": 0.26, "isotope": "14N", "quadrupole_coupling_size_MHz": 3.74, "highest_NQR_line_MHz": 3.05}, "H1": {"Vzz_1e21_V_per_m2": 2.66, "asymmetry": 0.06, "isotope": "2H", "quadrupole_coupling_size_MHz": 0.184, "highest_NQR_line_MHz": 0.14}, "H2": {"Vzz_1e21_V_per_m2": 2.61, "asymmetry": 0.07, "isotope": "2H", "quadrupole_coupling_size_MHz": 0.18, "highest_NQR_line_MHz": 0.138}, "H3": {"Vzz_1e21_V_per_m2": 2.59, "asymmetry": 0.07, "isotope": "2H", "quadrupole_coupling_size_MHz": 0.179, "highest_NQR_line_MHz": 0.138}, "H4": {"Vzz_1e21_V_per_m2": 2.61, "asymmetry": 0.06, "isotope": "2H", "quadrupole_coupling_size_MHz": 0.181, "highest_NQR_line_MHz": 0.138}, "H5": {"Vzz_1e21_V_per_m2": 2.67, "asymmetry": 0.06, "isotope": "2H", "quadrupole_coupling_size_MHz": 0.185, "highest_NQR_line_MHz": 0.142}, "H6": {"Vzz_1e21_V_per_m2": 2.62, "asymmetry": 0.07, "isotope": "2H", "quadrupole_coupling_size_MHz": 0.181, "highest_NQR_line_MHz": 0.139}, "H7": {"Vzz_1e21_V_per_m2": 2.66, "asymmetry": 0.06, "isotope": "2H", "quadrupole_coupling_size_MHz": 0.184, "highest_NQR_line_MHz": 0.141}, "H8": {"Vzz_1e21_V_per_m2": 2.59, "asymmetry": 0.07, "isotope": "2H", "quadrupole_coupling_size_MHz": 0.179, "highest_NQR_line_MHz": 0.137}, "H9": {"Vzz_1e21_V_per_m2": 3.37, "asymmetry": 0.14, "isotope": "2H", "quadrupole_coupling_size_MHz": 0.233, "highest_NQR_line_MHz": 0.183}, "H10": {"Vzz_1e21_V_per_m2": 2.55, "asymmetry": 0.06, "isotope": "2H", "quadrupole_coupling_size_MHz": 0.176, "highest_NQR_line_MHz": 0.134}, "H11": {"Vzz_1e21_V_per_m2": 2.58, "asymmetry": 0.05, "isotope": "2H", "quadrupole_coupling_size_MHz": 0.178, "highest_NQR_line_MHz": 0.136}, "H12": {"Vzz_1e21_V_per_m2": 2.59, "asymmetry": 0.06, "isotope": "2H", "quadrupole_coupling_size_MHz": 0.179, "highest_NQR_line_MHz": 0.137}, "H13": {"Vzz_1e21_V_per_m2": 2.61, "asymmetry": 0.07, "isotope": "2H", "quadrupole_coupling_size_MHz": 0.18, "highest_NQR_line_MHz": 0.138}, "H14": {"Vzz_1e21_V_per_m2": 3.34, "asymmetry": 0.13, "isotope": "2H", "quadrupole_coupling_size_MHz": 0.231, "highest_NQR_line_MHz": 0.181}, "H15": {"Vzz_1e21_V_per_m2": 2.64, "asymmetry": 0.05, "isotope": "2H", "quadrupole_coupling_size_MHz": 0.182, "highest_NQR_line_MHz": 0.139}, "H16": {"Vzz_1e21_V_per_m2": 2.67, "asymmetry": 0.06, "isotope": "2H", "quadrupole_coupling_size_MHz": 0.185, "highest_NQR_line_MHz": 0.141}, "H17": {"Vzz_1e21_V_per_m2": 2.61, "asymmetry": 0.05, "isotope": "2H", "quadrupole_coupling_size_MHz": 0.181, "highest_NQR_line_MHz": 0.138}, "H18": {"Vzz_1e21_V_per_m2": 2.62, "asymmetry": 0.07, "isotope": "2H", "quadrupole_coupling_size_MHz": 0.181, "highest_NQR_line_MHz": 0.139}, "Pb1": {"Vzz_1e21_V_per_m2": -36.9, "asymmetry": 0.26}, "Pb2": {"Vzz_1e21_V_per_m2": -35.1, "asymmetry": 0.2}, "Pb3": {"Vzz_1e21_V_per_m2": -18.9, "asymmetry": 0.85}, "Pb4": {"Vzz_1e21_V_per_m2": -19.4, "asymmetry": 0.06}, "C1": {"Vzz_1e21_V_per_m2": 3.55, "asymmetry": 0.23}, "C2": {"Vzz_1e21_V_per_m2": 3.4, "asymmetry": 0.14}, "C3": {"Vzz_1e21_V_per_m2": 2.79, "asymmetry": 0.31}, "C4": {"Vzz_1e21_V_per_m2": 2.85, "asymmetry": 0.23}, "C5": {"Vzz_1e21_V_per_m2": 3.46, "asymmetry": 0.24}, "C6": {"Vzz_1e21_V_per_m2": 2.66, "asymmetry": 0.22}, "C7": {"Vzz_1e21_V_per_m2": 2.61, "asymmetry": 0.23}, "C8": {"Vzz_1e21_V_per_m2": 3.37, "asymmetry": 0.27}, "O1": {"Vzz_1e21_V_per_m2": 13.8, "asymmetry": 0.27, "isotope": "17O", "quadrupole_coupling_size_MHz": 8.51, "highest_NQR_line_MHz": 2.52}, "O2": {"Vzz_1e21_V_per_m2": 14.5, "asymmetry": 0.71, "isotope": "17O", "quadrupole_coupling_size_MHz": 8.97, "highest_NQR_line_MHz": 2.49}, "O3": {"Vzz_1e21_V_per_m2": 13.7, "asymmetry": 0.24, "isotope": "17O", "quadrupole_coupling_size_MHz": 8.5, "highest_NQR_line_MHz": 2.52}, "O4": {"Vzz_1e21_V_per_m2": 14.5, "asymmetry": 0.66, "isotope": "17O", "quadrupole_coupling_size_MHz": 8.95, "highest_NQR_line_MHz": 2.5}, "Br1": {"Vzz_1e21_V_per_m2": 8.26, "asymmetry": 0.61, "Vzz_axis": "at 54° to the line to its nearest atom, an H", "isotope": "79Br", "quadrupole_coupling_size_MHz": 61.6, "highest_NQR_line_MHz": 32.7}, "Br2": {"Vzz_1e21_V_per_m2": 16.0, "asymmetry": 0.35, "Vzz_axis": "towards a neighbouring Pb", "isotope": "79Br", "quadrupole_coupling_size_MHz": 119, "highest_NQR_line_MHz": 60.9}, "Br3": {"Vzz_1e21_V_per_m2": 11.1, "asymmetry": 0.47, "Vzz_axis": "towards a neighbouring Pb", "isotope": "79Br", "quadrupole_coupling_size_MHz": 82.9, "highest_NQR_line_MHz": 43.0}, "Br4": {"Vzz_1e21_V_per_m2": 9.11, "asymmetry": 0.69, "Vzz_axis": "at 59° to the line to its nearest atom, an H", "isotope": "79Br", "quadrupole_coupling_size_MHz": 68.0, "highest_NQR_line_MHz": 36.6}}}, "ground_state": {"method": "r²SCAN+rVV10", "program": "dft", "energy_above_hull_meV_per_atom": 130, "magnetic_order": "none"}, "notes_on_the_results": {"notes": ["By Löwdin's projections, Br2's p orbital along the axis of Vzz holds 1.71 electrons, and the two across it 1.90 each on average; Br3's p orbital along the axis of Vzz holds 1.75 electrons, and the two across it 1.90 each on average; Br4's p orbital along the axis of Vzz holds 1.75 electrons, and the two across it 1.85 each on average. These counts move charge from anions to cations, so they compare only between sites with like neighbours, and to about 0.03 electron. In our tests an imbalance of under 0.2 electron followed the gradient poorly.", "Where the asymmetry is near 1, Vzz's sign and axis say little.", "The remaining notes are on the crystal's structure and ground state.", "The ground state's band edges weren't searched for again with spin–orbit coupling, so its gap with that may be too wide."]}, "run_times": {"this_property": ["r²SCAN+rVV10 single point with electric field gradients (80 atoms, 48 k-points): 58 s on 16 vCPUs (AMD EPYC).", "r²SCAN+rVV10 single point (80 atoms, 48 k-points): 89 s on 16 vCPUs (AMD EPYC).", "Together these used 39 vCPU-minutes."]}}